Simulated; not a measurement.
{"formula": "RbAuZrS3", "space_group": "P2_1/m", "property": "electric field gradients and quadrupole couplings", "method": {"name": "r²SCAN+rVV10", "program": "dft", "known_error": "These runs use's own PAW data, which differ from the ground state's."}, "notes": ["The gradients are for atoms at rest. Vzz is the tensor's principal value of largest size. A coupling is the size of eQVzz/h, for the isotope's tabulated quadrupole moment Q (Stone, IAEA, INDC(NDS)-0833, 2021). A site's number counts its element's sites in the structure's order.", "Spin–orbit coupling is left out, which can move the gradients at and beside Au. In our tests it moved some heavy elements' by next to nothing, and Bi's in Bi₂Se₃ by over half."], "caution": "Some of these results are doubtful; see the notes after them.", "values": {"sites": {"Rb": {"Vzz_1e21_V_per_m2": 4.47, "asymmetry": 0.99, "isotope": "87Rb", "quadrupole_coupling_size_MHz": 14.4, "highest_NQR_line_MHz": 8.3}, "Au": {"Vzz_1e21_V_per_m2": 23.6, "asymmetry": 0.1, "Vzz_axis": "along c", "isotope": "197Au", "quadrupole_coupling_size_MHz": 312, "highest_NQR_line_MHz": 157}, "Zr": {"Vzz_1e21_V_per_m2": 4.55, "asymmetry": 0.88, "isotope": "91Zr", "quadrupole_coupling_size_MHz": 19.3, "highest_NQR_line_MHz": 5.22}, "S1": {"Vzz_1e21_V_per_m2": 2.62, "asymmetry": 0.22, "isotope": "33S", "quadrupole_coupling_size_MHz": 4.4, "highest_NQR_line_MHz": 2.22}, "S2": {"Vzz_1e21_V_per_m2": -1.43, "asymmetry": 0.3, "isotope": "33S", "quadrupole_coupling_size_MHz": 2.4, "highest_NQR_line_MHz": 1.22}, "S3": {"Vzz_1e21_V_per_m2": -8.91, "asymmetry": 0.12, "isotope": "33S", "quadrupole_coupling_size_MHz": 15.0, "highest_NQR_line_MHz": 7.5}}}, "structure": {"cell": {"a": 8.646, "b": 3.729, "c": 9.717, "beta": 110.79}, "sites": [["Rb", "2e", 0.2221, 0.25, 0.2421], ["Au", "2e", 0.1148, 0.25, 0.543], ["Zr", "2e", 0.6808, 0.25, 0.1549], ["S", "2e", 0.1254, 0.25, 0.8586], ["S", "2e", 0.54, 0.25, 0.8709], ["S", "2e", 0.6948, 0.25, 0.4226]], "relaxed_in": "r²SCAN+rVV10", "starting_structure": "a calculated one from the Alexandria database"}, "ground_state": {"method": "r²SCAN+rVV10", "program": "dft", "energy_above_hull_meV_per_atom": 9, "magnetic_order": "none"}, "notes_on_the_results": {"notes": ["By Löwdin's projections in the DFT code, Au's d orbitals hold 9.58 electrons, and dxy + dx²−y² − (dxz + dyz)/2 − dz² is −0.22, with z along the axis of Vzz. These counts move charge from anions to cations, so they compare only between sites with like neighbours, and to about 0.03 electron. A positive imbalance makes Vzz more positive, but uneven p orbitals, which aren't counted, often outweigh it.", "The gradient at Au is less sure than the known error says. Those of linear gold(I) were 11 to 38% too small, and those of square-planar gold(III) up to 1.9 mm/s off, most of all where the measured one is near zero.", "Where the asymmetry is near 1, Vzz's sign and axis say little.", "The remaining notes are on the crystal's structure and ground state.", "At its size, the gap in r²SCAN+rVV10 is typically 20 to 40% too narrow, by our tests, and can be under half the real one."]}, "run_times": {"this_property": ["r²SCAN+rVV10 single point with electric field gradients (12 atoms, 140 k-points): 79 s on 4 vCPUs (Intel Xeon).", "r²SCAN+rVV10 single point (12 atoms, 140 k-points): 13 s on 16 vCPUs (Intel Xeon).", "Together these used 8.7 vCPU-minutes."]}}